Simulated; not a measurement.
{"formula": "La4MgGa", "space_group": "Pm", "property": "orbital make-up of the electronic states", "method": {"name": "r²SCAN, with Löwdin's projections of the states", "program": "our DFT code", "known_error": "In our tests on 61 crystals, our DFT code and VASP agreed within 0.05 eV on a centre and 1 point on a share nine times in ten, but another choice of orbitals often changes a share by 10 to 60% of itself, and typically moves a centre by 0.1 eV, or by 0.3 for an early metal's d and 0.7 for a metal's p."}, "notes": ["Our DFT code projects the states on free atoms' orbitals, made orthogonal by Löwdin's method, and our own script averages over energy, so counts and shares are approximate.", "A shell's centre is the mean energy of the middle 80% of its filled states, over all its element's atoms, and its marks are the means around their 10% and 90% points. Its count includes its share of the bonds, so a formally empty shell has one too.", "Energies are from the Fermi level, and states are counted down to −12 eV, or −17 for La 5d, Ga 4s and Ga 4p. A shell may have gaps between its marks, so its centre is a mean and needn't be a level. Weight in a distant band can pull a mark far out, and the centre too.", "Densities of states are of both spins, and are converged to about 5%, except beside narrow peaks and in dips. Those at the Fermi level are averaged over about 0.1 eV, so beside a steep edge they take in its tail.", "The rest of the states lies in shells that aren't named, such as most elements' outer s, or in no orbital, as between the atoms. Most metals' empty p shells aren't projected on, so their neighbours' counts and shares take in part of that weight.", "The d shell of La is wide enough to take in part of the neighbours' states, so its weight in the filled states and at the Fermi level can be too high.", "The f shell of La is empty in the free atom, so its count is mixed in from other states, and its weight in the filled states and at the Fermi level depends much on the projection."], "caution": "The crystal's structure or ground state is in some doubt; see the notes after the results.", "values": {"filled_shells": {"La 5d": {"electrons_per_atom": 2.5, "centre_eV": -1.21, "lower_mark_eV": -3.4, "upper_mark_eV": -0.3}, "La 4f": {"electrons_per_atom": 0.1, "centre_eV": -0.75, "lower_mark_eV": -2.1, "upper_mark_eV": -0.1}, "Ga 4s": {"electrons_per_atom": 1.2, "centre_eV": -5.84, "lower_mark_eV": -6.3, "upper_mark_eV": -4.6}, "Ga 4p": {"electrons_per_atom": 2.0, "centre_eV": -1.44, "lower_mark_eV": -2.3, "upper_mark_eV": -0.4}}, "states_at_the_fermi_level_per_eV_per_atom": 0.89, "mean_states_per_eV_per_atom_in_ranges_from_the_fermi_level": {"−1.5 to 0 eV": 1.01, "−0.3 to 0 eV": 0.93, "0 to 0.3 eV": 0.98, "0 to 1.5 eV": 1.33}, "shares_at_the_fermi_level_percent": {"La 5d": 71, "La 4f": 9, "Ga 4p": 6, "Ga 4s": 1, "the rest": 13}, "states_at_the_fermi_level_per_eV_per_atom_of_its_element": {"La 5d": 0.95, "La 4f": 0.12, "Ga 4s": 0.031, "Ga 4p": 0.33}}, "structure": {"cell": {"a": 3.768, "b": 5.506, "c": 8.887, "beta": 99.46}, "sites": [["La", "1a", 0, 0, 0], ["La", "1a", 0.3212, 0, 0.691], ["La", "1b", 0.1764, 0.5, 0.2253], ["La", "1b", 0.906, 0.5, 0.6159], ["Mg", "1a", 0.6873, 0, 0.359], ["Ga", "1b", 0.5207, 0.5, 0.9158]], "relaxed_in": "r²SCAN", "starting_structure": "a calculated one from the Alexandria database"}, "ground_state": {"method": "r²SCAN", "program": "our DFT code", "energy_above_hull_meV_per_atom": 84, "magnetic_order": "ferromagnetic", "kind_of_order_is_decided_in_this_method": false}, "notes_on_the_results": {"notes": ["Within 1.5 eV of the Fermi level the density of states, per eV and atom and averaged over about 0.1 eV, is highest (2.14) at the upper end of that range. Within 1.5 eV of the Fermi level it is lowest (0.89) at +0.05 eV.", "The remaining notes are on the crystal's structure and ground state.", "Started from a learned potential's guess instead, DFT relaxes the crystal into another form, with space group Amm2 and 32.04 Å³ per atom, which is 31 meV per atom lower, and which the energy above the hull doesn't count.", "The magnetic order is undecided, since a rougher run with opposed spins, which are slight within the atomic spheres, ended near or below parallel spins and wasn't followed up. DFT often gives a metal weak moments that the real one lacks, so this one's may not be real."]}, "run_times": {"this_property": ["Our DFT code, r²SCAN single point with density of states (6 atoms, 280 k-points, 1,728-point k-mesh for the density of states, spin-polarised): 2.3 min on 16 vCPUs (AMD EPYC)."]}}